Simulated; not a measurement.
{"formula": "Th2AlH4", "space_group": "I4/mcm", "property": "surface energy and work function", "of": {"face": "(1 1 0)", "terminations": ["Th2H4, with 2 H at 1.40 Å beneath it as cut", "2 H, with Th at 0.38 Å beneath it as cut"]}, "method": {"name": "r²SCAN on a slab", "program": "dft", "known_error": "In our r²SCAN tests, work functions were 0.2 eV too low on average and up to 0.7 (37 faces of 16 crystals), and five elements' mean surface energies within 21% of measurement; compounds' are untested."}, "notes": ["The surface stress is rough: in our test on one face of a metal, it went from 0.8 to 1.9 N/m with the mesh and the thickness.", "The cut breaks 22.8 Th–H (2.46 Å), 11.4 Th–Al (3.29 Å) and 2.8 Th–Th (3.56 Å) bonds per nm², besides 11.4 Al–H (3.07 Å) contacts, for the two new faces together.", "The slab's two sides differ, so its energy and stress are their means, and any pair of numbers is in the order of the terminations.", "The slab is bare and stoichiometric. A learned potential (PET-OMat) chose its cut and starting positions, from which r²SCAN relaxed it, with its middle held. A reconstruction may have been missed, and no other thickness was tried.", "The values leave out spin–orbit coupling."], "structure": {"cell": {"a": 7.645, "c": 6.501}, "sites": [["Th", "8h", 0.1646, 0.6646, 0], ["Al", "4a", 0, 0, 0.25], ["H", "16l", 0.1292, 0.6292, 0.35]], "relaxed_in": "r²SCAN", "starting_structure": "a calculated one from the Materials Project", "slab": {"atoms": 28, "thickness_A": 10.8, "surface_cell": {"a": 6.31, "b": 6.31, "gamma": 118.0}}}, "values": {"mean_surface_energy_J_per_m2": 1.27, "work_function_eV": [2.79, 2.88], "mean_tensile_surface_stress_averaged_over_directions_N_per_m": -0.1, "outer_atoms_move_out_from_slab_middle_A": [{"Th": -0.23, "H": 0.26}, {"H": -0.32}]}, "ground_state": {"method": "r²SCAN", "program": "dft", "energy_above_hull_meV_per_atom": 43, "magnetic_order": "none"}, "notes_on_the_results": {"notes": ["Another cut of this face gives 1.13 J/m², as the mean of its two sides."]}, "run_times": {"this_property": ["The learned potential PET-OMat, first guess at the structure, which DFT may not use (14 atoms): 7 s on 4 vCPUs (Intel Xeon).", "The learned potential PET-OMat, screening and relaxations of candidate slabs, 3 runs (at most 112 atoms): from 2.1 min (1 face) to 5.7 min (13 faces) on 16 vCPUs, summing to 10 min.", "r²SCAN relaxation in a fixed cell, 6 runs (cell with vacuum): from 47 s (28 atoms, 36 k-points, 6 steps) to 3.9 min (84 atoms, 18 k-points, 14 steps) on 16 vCPUs, summing to 11 min.", "r²SCAN single point, 11 runs: from 13 s (14 atoms, 972 k-points) to 2.7 min (56 atoms, 45 k-points, cell with vacuum) on 16 vCPUs, summing to 13 min.", "Together these used 9.1 vCPU-hours.", "These runs were for 6 cuts of its faces together."]}}